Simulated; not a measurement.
{"title": "The binding of B–S pairs in Cu", "host": {"structure": "face-centred cubic", "space_group": "Fm-3m (225)", "sites_in_the_supercell": 108, "its_shortest_side_Å": 10.7}, "method": "Plane-wave PAW DFT in VASP 6.6.1, at 0 K and with no zero-point energy, in one periodic supercell of the ideal crystal. The learned potential PET-MAD proposed starts, and r²SCAN relaxed them. PBEsol and RPBE are single points on those structures, scaled to each one's own volume, and might themselves prefer others. All three share r²SCAN's corrections for a denser k-mesh and for elastic images. Relaxations were at a fixed lattice, at 420 eV on a 2×2×2 shifted mesh. The pairs' began shaken, and any symmetry that they nearly ended with was then made exact. The guests' values are from final single points at 500 eV, on a 4×4×4 shifted mesh, with Gaussian smearing of 0.2 eV extrapolated to none. The denser mesh is 6×6×6 shifted, with r²SCAN's density held, so VASP warns of its stress and forces, which aren't used. The potential relaxed 33 placings of the pair, and r²SCAN 4 of those: the nearest few, and the potential's lowest. So a lower form, or a bound one further apart, can have been missed. Sites are compared without the correction for images, with a replaced atom going to the bulk. No run with a guest had spin.", "definitions": "A binding energy is the total energy of the two lone guests' cells, less that of the pair's cell and the perfect one, so it's positive where they attract. It's corrected for each cell's elastic energy with its periodic images, by point dipoles in an anisotropic continuum, from r²SCAN's stresses and stiffness in all three methods. Each guest is on the site that r²SCAN found lowest for it alone, of those listed as tried, and may shift in a pair. Only the lowest place of each sort is given, and another, such as a second kind of void, can lie within 0.03 eV. The host lacks only the atoms that the guests replace. No further vacancy, antisite or third guest takes part, and nothing precipitates, though any of those may lie far lower. Spins are collinear, with no spin–orbit coupling. A relaxation volume is that by which the free crystal would swell, and a moment is that in the atom's own sphere. A guest's neighbours are the host's atoms up to 0.35 Å beyond its nearest. A lone guest's offset of under 0.1 Å from its site may only be left from a shaken start.", "lab_check": "Pairs of a substitutional and an interstitial guest missed our mark against measurements. For O with Ti, V and Ta in Nb, r²SCAN binds too weakly by 0.19, 0.14 and 0.24 eV (27, 25 and 80%), so its mean error is 37% of their mean binding, where the mark was 30%. The signs and the order are right. Those measurements (Lauf and Altstetter, Acta Metall. 27, 1979) rest on a model of trapping in alloys of a few per cent. No other host, and no interstitial but O, was checked.", "known_errors": "The cell's size is probably the largest error. Going from 108 to 256 atoms moved r²SCAN's binding energy of the closest pair by 0.004 eV (2%) for Al–Al in Cu and 0.005 (10%) for Cu–Cu in Al, but by 0.08 (48%) for Ti–O in Al, whose greatest fell by 0.06 (60%). So one of under about 0.1 eV may be the cell's, even where the methods agree. Relaxing at the coarser settings can leave 0.02 eV, which is 20% of a weak binding of 0.1 eV. In five cases, denser meshes moved r²SCAN's by up to 0.024 eV (at most 14% of a case's largest), and the other two methods', with the shared correction, by up to 0.04 (at most 42%). In two, a higher cutoff with harder datasets moved them by up to 0.008 eV (5%). Those tests moved a lone guest's relaxation volume by up to 1.3 Å³ (20%). A harder search with the same potential, from another seed, found no lower pair in 6 of 6 cases. All these tests were in Al or Cu, but for one of the self-consistent mesh in Mo. Halving the smearing moves a binding energy by 0.005 eV on average (5% of a weak one), and by up to 0.025. No second code has repeated these values.", "host's_volume_per_atom_Å³": {"r²SCAN": 11.39, "PBEsol": 11.31, "RPBE": 12.41}, "lone_guests_in_r²SCAN": {"B": {"site": "between the sites", "other_sites_tried_eV_above_it": {"in place of Cu": 0.07}, "neighbours_Å": "6 Cu at 1.94", "Bader_charge": -0.25, "relaxation_volume_Å³": 10.2, "principal_elastic_dipoles_eV": [10.4, 10.4, 10.4]}, "S": {"site": "in place of Cu", "other_sites_tried_eV_above_it": {"between the sites": 2.01}, "neighbours_Å": "2 Cu at 2.53, 1 Cu at 2.54, 2 Cu at 2.55, 2 Cu at 2.56, 2 Cu at 2.58, 1 Cu at 2.59, 2 Cu at 2.60", "off_its_site_Å": 0.05, "Bader_charge": -0.75, "relaxation_volume_Å³": 4.1, "principal_elastic_dipoles_eV": [4.2, 4.2, 4.2]}}, "pairs": [{"distance_Å": 1.83, "binding_energy_eV": {"r²SCAN": 0.511, "PBEsol": 0.523, "RPBE": 0.458}, "of_which_the_corrections_eV": {"for_images": 0.013, "to_the_densest_mesh": 0.019}, "r²SCAN": {"shared_neighbours": 0, "change_in_relaxation_volume_Å³": -1.0, "host's_largest_move_Å": 0.16, "B": {"neighbours_Å": "4 Cu at 2.03", "Bader_charge": 0.27}, "S": {"neighbours_Å": "4 Cu at 2.23", "off_its_site_Å": 0.74, "Bader_charge": -1.02}}}, {"distance_Å": 3.45, "binding_energy_eV": {"r²SCAN": 0.016, "PBEsol": -0.003, "RPBE": 0.059}, "of_which_the_corrections_eV": {"for_images": 0.027, "to_the_densest_mesh": 0.005}, "r²SCAN": {"shared_neighbours": 0, "change_in_relaxation_volume_Å³": 1.2, "host's_largest_move_Å": 0.17, "B": {"neighbours_Å": "3 Cu at 1.94, 3 Cu at 1.95", "Bader_charge": -0.27}, "S": {"neighbours_Å": "3 Cu at 2.35, 6 Cu at 2.59", "off_its_site_Å": 0.31, "Bader_charge": -0.73}}}, {"distance_Å": 4.05, "binding_energy_eV": {"r²SCAN": 0.014, "PBEsol": 0.014, "RPBE": 0.028}, "of_which_the_corrections_eV": {"for_images": 0.016, "to_the_densest_mesh": -0.009}, "r²SCAN": {"shared_neighbours": 1, "change_in_relaxation_volume_Å³": 0.0, "host's_largest_move_Å": 0.24, "B": {"neighbours_Å": "4 Cu at 1.94, 1 Cu at 1.95, 1 Cu at 1.97", "Bader_charge": -0.25}, "S": {"neighbours_Å": "1 Cu at 2.44, 3 Cu at 2.48, 2 Cu at 2.52, 1 Cu at 2.54, 1 Cu at 2.60, 2 Cu at 2.64, 2 Cu at 2.71", "off_its_site_Å": 0.14, "Bader_charge": -0.76}}}], "greatest_binding_energy_of_these_eV": {"r²SCAN": 0.511, "PBEsol": 0.523, "RPBE": 0.458}, "the_methods'_agreement": {"the_closest_form": "attracts in r²SCAN, PBEsol and RPBE", "each_method's_lowest_form": "attracts in r²SCAN, PBEsol and RPBE", "methods_that_prefer_another_form_than_r²SCAN's_by_over_0.02_eV": "none"}, "pairing_constant": {"about": "The number of pairs over the product of the lone guests' numbers, all three counted per host atom, in a dilute solution at equilibrium. It's summed over the listed forms that bind, each by its number of orientations, and has no vibrational or magnetic entropy, so it's good only to an order of magnitude at best. It's less sure where a lone guest rattles on its site, as F does in Cu, whose 24 orientations could as well count as one. The guests may not move fast enough to reach it.", "log10_at_100_°C": {"r²SCAN": 7.7, "PBEsol": 7.8, "RPBE": 7.0}, "log10_at_400_°C": {"r²SCAN": 4.6, "PBEsol": 4.7, "RPBE": 4.2}}, "atoms_near_r²SCAN's_lowest_pair_Å": "B 0.00 0.00 0.00; S 0.00 0.00 -1.83; Cu -1.87 0.00 0.77; Cu 0.00 -1.87 0.77; Cu 1.87 0.00 0.77; Cu 0.00 1.87 0.77; Cu -1.91 0.00 -2.97; Cu 0.00 -1.91 -2.97; Cu 1.91 0.00 -2.97; Cu 0.00 1.91 -2.97; Cu 0.00 0.00 2.48; Cu -1.80 -1.80 -1.07; Cu -1.80 1.80 -1.07; Cu 1.80 -1.80 -1.07; Cu 1.80 1.80 -1.07; Cu 0.00 0.00 -4.76", "doubts": ["Some of these results are doubtful; see the notes after them."], "notes_on_the_results": {"doubts": ["For the lone B, a position in place of Cu lies only 0.07 eV higher, so it may be the real one."]}, "run_times": ["a reference's energy against its size, by r²SCAN in VASP (1 atoms): 138 s on 32 vCPUs (AMD EPYC).", "a reference's energy against its size, by PBEsol in VASP (1 atoms): 50 s on 32 vCPUs (AMD EPYC).", "a reference's energy against its size, by RPBE in VASP (1 atoms): 55 s on 32 vCPUs (AMD EPYC).", "a relaxation by r²SCAN at the quick settings, in VASP, 14 runs (108 to 109 atoms): 539 to 5,120 s each on 32 vCPUs (AMD EPYC, Intel Xeon).", "the strained host, for its stiffness, by r²SCAN in VASP, 6 runs (1 atoms): 391 to 592 s each on 32 vCPUs (AMD EPYC).", "tests of the perfect cell for a distortion and a moment, by r²SCAN in VASP (108 atoms): 4,659 s on 32 vCPUs (AMD EPYC).", "a single point by r²SCAN at the final settings, and on a denser mesh with its density held, in VASP, 10 runs (108 to 109 atoms): 1,331 to 16,500 s each on 32 vCPUs (AMD EPYC, Intel Xeon).", "a search with the learned potential PET-MAD, 8 runs: 40 to 178 s each on 8 vCPUs (AMD EPYC, Intel Xeon).", "a single point by PBEsol at the final settings, in VASP, 6 runs (108 to 109 atoms): 366 to 1,570 s each on 32 vCPUs (AMD EPYC, Intel Xeon).", "a single point by RPBE at the final settings, in VASP, 6 runs (108 to 109 atoms): 449 to 3,473 s each on 32 vCPUs (AMD EPYC)."]}